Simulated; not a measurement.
{"step": "Si–Si + H₂ → Si–H + H–Si", "site": "one of the stack's own Si–Si bonds", "place": "1.9 Å into the Si from interface 1, Si(001) under SiO₂", "stack": "SiO₂ on Si(001) (model 2)", "series": ["the reactions of one bond (at Si5–Si120, one of the stack's own Si–Si bonds) in a stack of SiO₂ on Si(001) (model 2), by the reagent"], "model": "The clean cell has 257 atoms and is 12.2 × 12.2 Å in the plane. It repeats 18 Å of Si and 12 Å of amorphous SiO₂, with no vacuum. In the plane the Si has r²SCAN's lattice constant (a = 5.444 Å). The film is one small, fully bonded network of about 2.2 g/cm³, which stands in for the glass. The channel's atoms with one, two and three bonds to O number 5, 4 and 3 at interface 1, and 3, 4 and 5 at interface 2. The cell is one of 48 networks that were annealed by switching bonds under a model of springs, with six H atoms on chosen sorts of site. The learned potential PET-MAD relaxed the lowest, and r²SCAN chose among eight for a low energy, a clean gap, a small field in the channel and a usual density. The cell was aged until 47 anneals and pushes with PET-MAD proposed nothing that r²SCAN put 0.01 eV lower. r²SCAN then relaxed its atoms and its period. A real interface has many local structures, and this is only one.", "method": "Plane-wave PAW DFT in our DFT code, with waves that fade out about a cutoff of 510 eV and end at 561, the one k-point (¼, ¼, ¼) and 0.01 eV of Gaussian smearing. A model of springs sketched routes for this step, with its possible partners and the sides from which they meet. A learned potential followed those, and proposed 3 routes. The meta-GGA r²SCAN took a single point at each one's top, and relaxed the ends of each, with all atoms free in a fixed lattice. It ran a climbing-image nudged elastic band of five inner images on 1 of them. The screened hybrid HSE06 then relaxed that route's ends and band again. The values in the double range-separated hybrid HISS are single points on HSE06's structures. The values in r²SCAN+rVV10 and the GGA RPBE are single points on r²SCAN's structures. The periodic images of each stage's fitted dipole are removed by this study's own model of layered dielectrics. Every functional's start, top and end were solved with a search for lower electronic states. This is one step at one site of one model, and another mechanism can be lower. The energies have no vibrations, tunnelling or temperature.", "known_errors": "Against 10 measured activation energies of H₂'s reaction with dangling bonds and of the H's loss, with zero-point terms, HSE06 was 0.35 eV off on average (16% of their size). That missed our marks, but beat predicting no change between like cases. The others' mean misses were: HISS 0.36 eV (17%), r²SCAN 0.39 eV (18%). At the Si and Ge of a channel, its barriers counted from H₂ in the gas were on average 0.33 eV too low (21%), and its energies to free an H atom 0.48 eV too high (18%). Some of the measured barriers count from H₂ dissolved in the oxide, which could move that first error by 0.1 eV (6%) either way. Those are all in Si, SiGe, SiC or SiO₂, and no other material's, passivant's or step's energy was checked. In 162 cases drawn at random, a wider search from another seed found a top over 0.1 eV lower in r²SCAN for 11, by up to 1.05 eV (65% of its barrier). In 124 cases, VASP's r²SCAN barrier on the same structures differed by 0.01 eV on average (0.9%).", "conventions": "The reaction energy is the end's less the start's. Each is this route's own local minimum, with the reactants or the products side by side, and their lowest form can lie well under it. Atoms keep their numbers in the clean stack, but for added ones and the site's own H, which follow those, and z runs across the layers. Each near atom is given in one periodic image, so a bond may cross the cell's edge. An IAO charge is an atom's charge in our DFT code's intrinsic atomic orbitals.", "bonds_in_HSE06": {"broken": ["Si5–Si120", "H258–H259"], "formed": ["Si5–H259", "Si120–H258"]}, "barrier_eV": {"HSE06": 1.88, "HISS": 2.07, "r²SCAN": 1.84, "r²SCAN+rVV10": 1.84, "RPBE": 1.81}, "reverse_barrier_eV": {"HSE06": 2.01, "HISS": 2.3, "r²SCAN": 1.9, "r²SCAN+rVV10": 1.87, "RPBE": 1.69}, "reaction_energy_eV": {"HSE06": -0.13, "HISS": -0.22, "r²SCAN": -0.06, "r²SCAN+rVV10": -0.03, "RPBE": 0.12}, "eV over the neutral site alone and H₂ in the gas": {"start": {"HSE06": 0.16, "HISS": 0.11, "r²SCAN": 0.09, "r²SCAN+rVV10": 0.0, "RPBE": 0.4}, "top": {"HSE06": 2.04, "HISS": 2.18, "r²SCAN": 1.93, "r²SCAN+rVV10": 1.83, "RPBE": 2.21}, "end": {"HSE06": 0.03, "HISS": -0.12, "r²SCAN": 0.03, "r²SCAN+rVV10": -0.03, "RPBE": 0.52}}, "agreement_of_the_functionals": {"spread_of_the_barrier": "0.26 eV, or 14% of HSE06's barrier", "all_give_the_reaction_energy_one_sign": false}, "paths": {"HSE06": {"distance_along_it_angstrom": [0.0, 1.4, 2.47, 3.48, 4.8, 6.16, 7.7], "uncorrected_energy_eV": [0.0, 0.06, 0.1, 0.29, 1.88, 0.6, -0.13], "lengths_angstrom": {"Si5–Si120": [2.44, 2.44, 2.44, 2.46, 2.74, 3.24, 3.12], "Si5–H259": [3.1, 2.81, 2.72, 2.46, 1.8, 1.48, 1.5], "Si120–H258": [4.16, 3.36, 2.76, 2.56, 1.66, 1.5, 1.47], "H258–H259": [0.74, 0.74, 0.74, 0.74, 1.19, 1.98, 2.12]}}, "r²SCAN": {"distance_along_it_angstrom": [0.0, 1.18, 2.44, 3.57, 4.74, 6.1, 7.6], "uncorrected_energy_eV": [0.0, 0.05, 0.12, 0.38, 1.84, 0.59, -0.06], "lengths_angstrom": {"Si5–Si120": [2.44, 2.44, 2.44, 2.47, 2.73, 3.21, 3.12], "Si5–H259": [3.09, 2.85, 2.72, 2.45, 1.81, 1.49, 1.5], "Si120–H258": [4.13, 3.39, 2.74, 2.45, 1.66, 1.5, 1.47], "H258–H259": [0.74, 0.74, 0.74, 0.74, 1.19, 1.99, 2.12]}}}, "hydrogen's_vibrations_in_r²SCAN": {"moving_atoms_with_all_others_held": ["H258", "H259"], "harmonic_modes_per_cm": {"start": [182, 274, 329, 406, 512, 4424], "top": ["1018i", 537, 822, 996, 1456, 1887], "end": [582, 689, 837, 1180, 2009, 2249], "H₂ in the gas": [4437]}, "zero_point_energy_to_add_eV": {"barrier": {"H": -0.027, "D": -0.019}, "top_over_H₂_in_the_gas": {"H": 0.08, "D": 0.06}, "reverse_barrier": {"H": -0.115, "D": -0.081}, "reaction_energy": {"H": 0.088, "D": 0.062}}}, "rates": {"about": "Estimates as (kT/h) exp(−barrier/kT), with any zero-point term above, and with no entropy or tunnelling. They are for atoms that already lie as at that end, so the supply of a reactant isn't in them. A barrier under 0.15 eV has none, nor has a path with no top between its ends, or an end that is held or that lies over a dip. The isotope ratio is from the harmonic partition functions of the modes above. An error of 0.1 eV is a factor of 18 at 125 °C, and of 6 at 400 °C.", "forward at 125 °C": {"log10_per_second": {"HSE06": -10.5, "HISS": -12.9, "r²SCAN": -10.0, "r²SCAN+rVV10": -10.0, "RPBE": -9.7}, "spread_in_decades": 3.2, "rate_over_that_with_D_for_every_moving_H": 2.5}, "forward at 400 °C": {"log10_per_second": {"HSE06": -0.7, "HISS": -2.1, "r²SCAN": -0.4, "r²SCAN+rVV10": -0.4, "RPBE": -0.2}, "spread_in_decades": 1.9, "rate_over_that_with_D_for_every_moving_H": 2.2}, "reverse at 125 °C": {"log10_per_second": {"HSE06": -11.1, "HISS": -14.7, "r²SCAN": -9.7, "r²SCAN+rVV10": -9.3, "RPBE": -7.0}, "spread_in_decades": 7.7, "rate_over_that_with_D_for_every_moving_H": 2.8}, "reverse at 400 °C": {"log10_per_second": {"HSE06": -1.0, "HISS": -3.2, "r²SCAN": -0.2, "r²SCAN+rVV10": 0.0, "RPBE": 1.4}, "spread_in_decades": 4.6, "rate_over_that_with_D_for_every_moving_H": 1.9}}, "electrons_in_HSE06": {"gap of Si, eV": 1.13, "start": {"iao_charges": {"H258": 0.0, "H259": 0.0, "Si5": 1.03, "Si120": 0.48}}, "top": {"iao_charges": {"H258": -0.11, "H259": 0.03, "Si5": 1.02, "Si120": 0.62}}, "end": {"iao_charges": {"H258": -0.12, "H259": -0.2, "Si5": 1.2, "Si120": 0.66}}}, "ends_in_HSE06": {"start": [{"atom": "H258", "bonds_angstrom": {"H259": 0.742}}, {"atom": "H259", "bonds_angstrom": {"H258": 0.742}}, {"atom": "Si5", "bonds_angstrom": {"O226": 1.616, "O238": 1.636, "Si111": 2.413, "Si120": 2.439}, "bond_angles_degrees": [101.6, 103.1, 105.9, 113.2, 114.8, 116.7]}, {"atom": "Si120", "bonds_angstrom": {"O256": 1.695, "Si109": 2.356, "Si107": 2.372, "Si5": 2.439}, "bond_angles_degrees": [92.4, 106.1, 107.0, 109.6, 112.3, 128.5]}], "end": [{"atom": "H258", "bonds_angstrom": {"Si120": 1.47}}, {"atom": "H259", "bonds_angstrom": {"Si5": 1.502}}, {"atom": "Si5", "bonds_angstrom": {"H259": 1.502, "O226": 1.603, "O238": 1.624, "Si111": 2.278}, "bond_angles_degrees": [94.6, 107.0, 111.4, 111.8, 115.7, 116.0]}, {"atom": "Si120", "bonds_angstrom": {"H258": 1.47, "O256": 1.661, "Si109": 2.377, "Si107": 2.413}, "bond_angles_degrees": [97.0, 106.7, 108.7, 108.7, 114.7, 121.2]}]}, "near_atoms_in_HSE06_angstrom": {"start": {"H259": [0.61, -1.03, 2.27], "H258": [-0.06, -0.83, 2.51], "Si120": [-0.68, 0.6, -1.35], "Si5": [1.41, 0.8, -0.1], "O238": [2.07, -0.63, 0.35], "O226": [1.25, 1.59, 1.3], "O256": [-2.21, 0.15, -0.78], "O215": [-1.25, 1.37, 2.22], "Si109": [0.19, -1.09, -2.73], "Si153": [0.18, 2.14, 2.34], "Si119": [0.88, -2.91, -1.4], "Si128": [2.71, -2.01, -0.27], "O183": [-1.02, -3.23, 1.46], "Si107": [-0.95, 2.66, -2.5], "Si133": [-2.8, 1.91, 2.15], "Si111": [3.26, 1.85, -1.24], "Si115": [-3.72, -0.3, -1.39], "O225": [0.91, 2.14, 3.77], "Si91": [2.04, -0.44, -4.06], "Si98": [-1.58, -1.69, -4.11], "Si161": [-1.2, -3.33, 3.07], "O247": [-1.85, -2.04, 3.79], "Si102": [3.9, 0.23, -2.83], "O207": [1.64, -0.12, 4.66], "Si100": [0.9, 3.22, -3.87], "O191": [2.57, -3.52, 2.59], "Si96": [-2.73, 2.09, -3.98], "O189": [0.23, -3.64, 3.75], "Si101": [2.7, 3.85, -2.44], "Si127": [5.3, 1.71, 0.08], "Si154": [1.82, -3.73, 4.0], "O235": [2.19, -2.64, 5.11]}, "top, those over 0.1 Å from the start": {"H259": [0.0, 0.0, 0.0], "H258": [-0.75, -0.88, -0.24], "Si120": [-0.85, 0.42, -1.27], "Si5": [1.6, 0.81, -0.12], "O238": [2.22, -0.59, 0.47], "O226": [1.34, 1.75, 1.18], "O256": [-2.48, 0.38, -0.86], "O215": [-1.16, 1.32, 2.06], "Si107": [-0.95, 2.61, -2.38], "Si133": [-2.71, 1.89, 2.11], "Si111": [3.34, 1.88, -1.29], "Si115": [-3.9, -0.28, -1.45], "O225": [0.94, 2.07, 3.69]}, "end, those over 0.1 Å from the start": {"H259": [1.0, 0.92, -1.36], "H258": [-0.43, 0.36, 0.11], "Si120": [-0.99, 0.49, -1.25], "Si5": [1.9, 0.97, -0.16], "O238": [2.21, -0.52, 0.41], "O226": [1.24, 1.8, 1.04], "O256": [-2.55, 0.1, -0.85], "Si109": [0.1, -1.07, -2.67], "Si153": [0.23, 2.16, 2.23], "Si107": [-0.98, 2.6, -2.41], "Si111": [3.61, 2.0, -1.25], "Si115": [-3.98, -0.39, -1.52], "O225": [1.05, 2.08, 3.6], "Si91": [1.97, -0.41, -4.0], "Si127": [5.51, 1.76, 0.11]}}, "run_times": ["r²SCAN relaxation in our DFT code (257 atoms): 65 s on 16 vCPUs (AMD EPYC).", "r²SCAN single point with a search for lower states in our DFT code, 4 runs (257 to 259 atoms): 113 to 439 s each on 16 vCPUs (AMD EPYC, Intel Xeon).", "sketches of the reaction's routes from a model of springs: 4 s on 2 vCPUs (AMD EPYC).", "searches for saddles and their ends with a learned potential, and not DFT (259 atoms): 11 s on one shared H100.", "r²SCAN single point in our DFT code, 3 runs (259 atoms): 57 to 90 s each on 16 vCPUs (AMD EPYC 9755, Intel Xeon 6975P-C).", "r²SCAN relaxation of a reaction's end in our DFT code, 6 runs (259 atoms): 111 to 219 s each on 16 vCPUs (AMD EPYC 9755, AMD EPYC 9R45, Intel Xeon, Intel Xeon 6975P-C).", "r²SCAN elastic band in our DFT code (259 atoms): 927 s on 16 vCPUs (AMD EPYC).", "HSE06 relaxation in our DFT code (257 atoms): 22 s on one H200.", "HSE06 single point with a search for lower states in our DFT code (257 atoms): 37 s on one H200.", "HSE06 relaxation of a reaction's end in our DFT code, 2 runs (259 atoms): 364 to 394 s each on 16 vCPUs (Intel Xeon).", "HSE06 elastic band in our DFT code (259 atoms): 4,693 s on 32 vCPUs (AMD EPYC 9755).", "HSE06 single point with a search for lower states in our DFT code, 3 runs (259 atoms): 34 to 35 s each on one H100.", "HISS single point with a search for lower states in our DFT code, 3 runs (259 atoms): 48 to 50 s each on one H100.", "HISS single point with a search for lower states in our DFT code (257 atoms): 46 s on one H200.", "RPBE single point with a search for lower states in our DFT code, 4 runs (257 to 259 atoms): 91 to 158 s each on 16 vCPUs (AMD EPYC, Intel Xeon).", "r²SCAN+rVV10 single point with a search for lower states in our DFT code, 4 runs (257 to 259 atoms): 113 to 353 s each on 16 vCPUs (AMD EPYC, Intel Xeon).", "r²SCAN displacements of hydrogen in our DFT code, 3 runs (259 atoms): 341 to 527 s each on 16 vCPUs (Intel Xeon)."]}